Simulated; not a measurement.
{"formula": "Rb2MnTe2", "space_group": "Ibam", "property": "electronic permittivity and Born charges", "method": {"name": "HSE06 perturbation theory, with the ions held, on the structure from r²SCAN+rVV10, in its magnetic order", "program": "dft", "known_error": "In our tests of HSE06 on 15 magnetic insulators, beside four in which it gave no value or didn't finish, the electronic permittivity was typically 6% from the measured one, and no crystal's mean error was much over 10%, except in two compounds of Eu, whose values were 20 and 51% too high."}, "notes": ["The indices and the reflectance, at normal incidence, hold well below the gap and above the vibrations, and the polarisability is by Clausius and Mossotti's relation. A single permittivity is a mean over directions, and the single index and the reflectance follow from the mean electronic permittivity. The principal indices are listed lowest first, and the birefringence is their spread.", "Tensors have x along a and y in the plane of a and b, and a Born tensor is that of the atom at its site's listed position, with a row for each direction of the field.", "The structure's stability wasn't tested in HSE06.", "The values leave out spin–orbit coupling.", "The remaining notes are on the crystal's structure and ground state.", "Without a U, the gap in r²SCAN+rVV10 of a compound with moments on an open d shell can be several times too narrow.", "With spin–orbit coupling a gap in r²SCAN+rVV10 is usually too narrow, so it needn't be nearer the real one than the gap without.", "r²SCAN+rVV10 can choose the wrong magnetic order, or give one to a crystal that really has none."], "caution": "Some of these results are doubtful; see the notes after them.", "values": {"electronic_permittivity": 4.14, "refractive_index": 2.03, "principal_refractive_indices": [1.973, 1.975, 2.151], "birefringence": 0.178, "reflectance_below_the_gap": 0.116, "electronic_polarisability_Å3_per_formula_unit": 23.6, "electronic_permittivity_tensor": [[3.89, 0, 0], [0, 3.9, 0], [0, 0, 4.62]], "born_charges_e": [{"site": "Rb", "mean": 1.17, "tensor": [[1.21, 0.21, 0], [0.08, 1.19, 0], [0, 0, 1.12]]}, {"site": "Mn", "mean": 1.5, "tensor": [[1.09, 0, 0], [0, 1.1, 0], [0, 0, 2.3]]}, {"site": "Te", "mean": -1.92, "tensor": [[-1.76, -0.54, 0], [-0.52, -1.74, 0], [0, 0, -2.27]]}]}, "structure": {"cell": {"a": 7.63, "b": 14.612, "c": 6.951}, "sites": [["Rb", "8j", 0.173, 0.3558, 0], ["Mn", "4a", 0, 0, 0.25], ["Te", "8j", 0.1921, 0.105, 0]], "relaxed_in": "r²SCAN+rVV10", "starting_structure": "a measured one from the Crystallography Open Database"}, "ground_state": {"method": "r²SCAN+rVV10", "program": "dft", "energy_above_hull_meV_per_atom": 0, "magnetic_order": "antiferromagnetic"}, "notes_on_the_results": {"notes": ["Those differ slightly, which adds to the error of any difference between the runs, and can by itself fail a check.", "The field's k-mesh was a little too coarse. So HSE06's response is corrected by half of the change that PBEsol+U shows from that mesh to a converged one, since HSE06's electronic permittivity changed by about that share in our tests. Uncorrected, the mean electronic permittivity is 4.10."]}, "run_times": {"this_property": ["HSE06 single point (10 atoms, 16 k-points, spin-polarised): 50 s on 16 vCPUs (Intel Xeon).", "HSE06 DFPT permittivity and Born charges with their ground state (10 atoms, 16 k-points, spin-polarised): 27 min on 32 vCPUs (AMD EPYC).", "PBEsol+U single point, 2 runs (10 atoms, spin-polarised): 15 s (32 k-points) and 21 s (120 k-points) on 4 vCPUs (AMD EPYC).", "PBEsol+U single point with band energies (10 atoms, 120 k-points, bands at 31 k-points, spin-polarised): 17 s on 16 vCPUs (AMD EPYC).", "PBEsol+U single point with band energies (10 atoms, 120 k-points, bands at 13 k-points, spin-polarised): 26 s on 4 vCPUs (AMD EPYC).", "PBEsol+U DFPT permittivity and Born charges with their ground state (10 atoms, 16 k-points, spin-polarised): 82 s on 16 vCPUs (AMD EPYC).", "PBEsol+U DFPT permittivity and Born charges with their ground state (10 atoms, 48 k-points, further k-points of its own for the field's response, spin-polarised): 51 s on 16 vCPUs (AMD EPYC).", "Together these used 15 vCPU-hours."]}}